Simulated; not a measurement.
{"formula": "Sc2Zn6Sn3", "space_group": "P-62m", "property": "plasma frequency and Fermi velocity", "method": {"name": "r²SCAN", "program": "The DFT code and BoltzTraP2 26.3.1", "known_error": "In our tests on 28 metals, its plasma frequencies missed the measured ones by 13% in the median and were mostly too high, most of all in the magnets Fe and FeSn, at 1.7 and 2.6 times the measured."}, "notes": ["BoltzTraP2 interpolated the bands from 108 irreducible k-points. The sums over the Fermi surface are at 300 K, without spin–orbit coupling. The plasma frequency is Drude's, unscreened. All electrons are taken to have one mean free path λ, which isn't calculated. Correlations that make electrons heavier are left out.", "The remaining notes are on the crystal's structure and ground state.", "r²SCAN puts grey tin, the reference for Sn, about 0.1 eV per atom too far below white tin, the metal (against the real difference in Mehl et al., arXiv:2010.07168). So a metal's formation energy can be about 0.1 eV too high for each Sn atom, as our fit to measured intermetallics also finds, with a wide scatter. That changes its energy above the hull only where elemental Sn is a competing phase."], "values": {"plasma_frequency_eV": 2.62, "rms_fermi_velocity_1e5_m_per_s": 4.9, "resistivity_times_mean_free_path_1e-16_ohm_m2": 35.9, "lowest_plasma_frequency_eV": 2.56, "highest_plasma_frequency_eV": 2.75, "resistivity_times_mean_free_path_along_best_axis_1e-16_ohm_m2": 32.2, "resistivity_times_mean_free_path_along_worst_axis_1e-16_ohm_m2": 38.1}, "structure": {"cell": {"a": 7.796, "c": 4.049}, "sites": [["Sc", "2c", "1/3", "2/3", 0], ["Zn", "3f", 0.1862, 0, 0], ["Zn", "3g", 0.7442, 0, 0.5], ["Sn", "3g", 0.4076, 0, 0.5]], "relaxed_in": "r²SCAN", "starting_structure": "a guess, made by putting other elements into a known structure and scaling its cell"}, "ground_state": {"method": "r²SCAN", "program": "dft", "energy_above_hull_meV_per_atom": 145, "magnetic_order": "none"}, "notes_on_the_results": {"notes": ["The plasma frequency is 2.56 eV in the ab plane and 2.75 along c, with a root mean square of 2.62. On their own k-mesh, these sums have 0.21 states per eV and atom at the Fermi level.", "The resistivity times λ is 38.1 × 10⁻¹⁶ Ω m² in the ab plane and 32.2 along c, with a harmonic mean of 35.9."]}, "run_times": {"this_property": ["r²SCAN single point with band energies (11 atoms, 250 k-points, bands at 49 k-points): 27 s on 4 vCPUs (AMD EPYC).", "r²SCAN single point with band energies, 2 runs (11 atoms, 250 k-points): 15 s (bands at 108 k-points) and 24 s (bands at 320 k-points) on 16 vCPUs (AMD EPYC).", "BoltzTraP2, band interpolation and Boltzmann transport, 2 runs (11 atoms, 7 bands): 3 s (108 irreducible k-points) and 4 s (49 irreducible k-points) on 4 vCPUs (AMD EPYC).", "Together these used 13 vCPU-minutes."]}}